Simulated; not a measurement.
{"material": "amorphous SiO₂/largely crystalline HfO₂ with an oxide layer of 50% Na and 50% Nb", "family": "dipole layers between amorphous silica and largely crystalline hafnia", "design": {"dopant": "Na", "codopant": "Nb", "share": 50}, "added_cations_1e14_per_cm2": {"Na": 3.63, "Nb": 3.63}, "method": "Learned potentials made this structure. NEP89 quenched the two films, and PET-MAD relaxed them, and then, with every mass set to 25 u, melted the middle of the stack at 5000 K, held it at 3200 K for 4.5 ps, cooled it to 1400 K in 9 ps and then to 100 K, and relaxed it. r²SCAN at 500 eV (PAW, Γ point, dipole correction) then relaxed it for up to 12 steps, towards 0.12 eV/Å. Atoms tagged 0 stayed where the potentials put them, and those tagged 2 moved as one body. The undoped stacks' and crystalline oxides' values were calculated beforehand in the DFT code, with the same PAW files. A threshold shift is the vacuum step of a blank, which is the same stack with a layer of HfO₂, less this stack's.", "check_against_measurements": "This method missed its check: for six elements, differences between mean shifts were 0.32 V off, where 0.25 was allowed and predicting no change gives 0.44. That supports a large change's direction, and not its size. The other quantities are unchecked. No measured shift was compared for Na. No measured shift was compared for Nb.", "limits": "There is no silicon channel, gate metal or fixed charge, and the layer was put at the interface by hand. The potentials have no explicit long-range electrostatics. PET-MAD's energies favour large dipoles more than r²SCAN's do, so it probably exaggerates differences between layers. The slab's free faces can set its gap. The melt's height is fixed by an assumed volume for each oxide, which the added thickness mostly repeats.", "note": "This is one small glass. Its step scatters from glass to glass by 0.6 to 1.2 V, depending on the layer, so only the mean of many is a prediction. A state's shares are as the DFT code divides it among the atoms, and another division would give other shares.", "zero_of_the_shifts": "The blank only adds HfO₂ to HfO₂, which should shift nothing, yet its vacuum step lies 0.26 ± 0.05 V from that of the stack with no layer, for an unknown cause. So the zero of these shifts is unsure by about that much, and those from the blank were mostly more negative than the measured ones.", "threshold_shift_of_all_cells_V": {"mean": -1.181, "standard_error": 0.086, "cells": 126, "mean_from_the_stack_with_no_layer": -0.92}, "r2SCAN": {"vacuum_step_hafnia_less_silica_eV": -1.463, "slab_gap_eV": 2.636, "highest_filled_state_shares": {"O": 0.93, "Si": 0.05, "Hf": 0.0, "Na": 0.02, "Nb": 0.0}, "lowest_empty_state_shares": {"O": 0.3, "Si": 0.0, "Hf": 0.03, "Na": 0.0, "Nb": 0.67}, "threshold_shift_V": -0.062, "largest_force_left_eV_per_angstrom": 0.093, "dopants": {"Na": {"effective_coordination_number": 3.78, "oxygen_bond_angstrom": 2.347, "share_of_its_oxygens_on_Si": 0.93, "share_of_its_oxygens_on_Hf": 0.13}, "Nb": {"effective_coordination_number": 4.73, "oxygen_bond_angstrom": 1.941, "share_of_its_oxygens_on_Si": 0.32, "share_of_its_oxygens_on_Hf": 0.68}}, "Si_O_Si_bridges": 42, "oxygens_on_one_Si": 13, "O_O_bonds": 0}, "structure_from_the_learned_potentials": {"cell_angstrom": [10.5, 10.5, 29.0], "elements": "O Si Si O O O Si O O O O Si O Si Si O Si Si O O O Si Si O O O O O O O O O Si O O O Si Si O O O Si O O O O Si O Si O Si O O O O Si O O Si Si O O Si Si O O Si O Si O O O Hf O O Hf O O Hf O O O Hf Hf Hf O O Hf O O Hf O O Hf O O O Hf O O O O O O Hf Hf O O O O O O O O O O O Hf Hf O O O O O O Hf Hf O O Hf O O Hf Hf Hf O O O O Hf O Hf Hf Hf Na O Nb O O O O O Na O O Nb Nb Na Na O O Nb O O", "tags": "11011110011110101111101110110111100101000000001100000110011111001001000012212211222112212211122211111112211121121222122111212212221122222111122111111111111111111111", "positions_angstrom": [[1.534, 2.525, 9.571], [1.725, 8.038, 9.45], [0.545, 3.571, 8.84], [0.572, 2.718, 12.055], [0.076, 4.636, 9.978], [8.378, 2.828, 11.872], [4.153, 1.102, 14.729], [4.433, 6.752, 5.253], [5.133, 9.379, 5.749], [9.169, 8.53, 13.237], [4.853, 5.487, 9.494], [10.047, 6.115, 10.51], [5.877, 9.639, 10.287], [8.955, 9.348, 6.889], [7.1, 9.077, 11.219], [5.259, 4.156, 5.309], [2.873, 6.328, 15.192], [8.603, 10.014, 13.359], [2.431, 9.138, 10.292], [4.446, 1.678, 13.276], [6.634, 7.557, 14.255], [8.358, 6.497, 8.143], [4.346, 2.238, 11.704], [5.682, 3.216, 11.896], [3.21, 3.526, 11.495], [4.256, 7.725, 7.69], [8.714, 6.437, 9.677], [9.766, 6.045, 12.074], [6.817, 6.023, 8.067], [5.232, 0.008, 15.185], [0.213, 3.578, 20.067], [8.216, 10.301, 14.957], [5.892, 0.535, 9.461], [9.848, 2.943, 7.865], [9.446, 10.3, 8.103], [7.006, 7.581, 11.65], [4.066, 5.213, 5.687], [1.94, 2.545, 11.179], [5.896, 3.523, 7.719], [5.955, 1.586, 5.794], [10.474, 4.151, 5.576], [6.244, 3.152, 6.173], [1.408, 8.662, 7.926], [2.59, 8.597, 5.686], [10.284, 9.016, 5.964], [8.441, 7.936, 7.463], [7.124, 3.828, 11.557], [9.811, 1.196, 10.357], [6.064, 0.06, 6.407], [7.864, 3.404, 5.987], [1.165, 8.214, 6.393], [2.559, 4.74, 5.239], [1.379, 4.453, 7.742], [7.416, 1.088, 9.325], [2.799, 1.219, 11.475], [1.242, 4.994, 6.191], [0.971, 6.608, 6.222], [2.542, 6.622, 9.274], [9.67, 1.89, 11.824], [8.802, 0.248, 9.517], [8.467, 9.417, 10.36], [7.087, 4.139, 9.949], [9.262, 3.897, 6.651], [3.867, 6.323, 8.48], [4.884, 1.541, 10.222], [5.434, 0.229, 7.907], [4.122, 8.143, 6.092], [0.427, 7.417, 10.177], [6.134, 4.733, 8.78], [9.126, 5.378, 7.293], [7.634, 10.082, 6.25], [3.843, 5.244, 7.286], [3.772, 1.647, 18.221], [5.528, 7.54, 21.944], [5.527, 10.264, 21.751], [4.003, 7.196, 17.91], [9.028, 7.54, 21.943], [7.28, 5.054, 23.705], [9.484, 9.983, 16.586], [0.012, 0.924, 19.926], [9.03, 10.263, 21.751], [0.277, 2.613, 23.756], [9.028, 3.761, 23.332], [9.146, 4.852, 19.568], [6.49, 8.996, 15.458], [3.777, 5.054, 23.706], [9.026, 2.289, 21.943], [7.292, 7.307, 18.164], [3.777, 7.862, 23.758], [7.277, 2.612, 23.761], [8.892, 10.049, 19.682], [9.891, 8.933, 18.38], [5.749, 0.818, 18.077], [9.029, 9.01, 23.334], [0.278, 7.862, 23.757], [0.278, 10.305, 23.708], [3.483, 7.843, 15.648], [1.745, 4.834, 19.602], [3.71, 5.708, 19.619], [3.094, 5.858, 13.736], [8.956, 6.168, 17.985], [1.285, 6.33, 15.548], [6.832, 3.107, 16.778], [0.277, 5.055, 23.706], [2.028, 3.76, 23.332], [0.313, 6.934, 17.171], [7.256, 8.838, 19.507], [4.002, 0.956, 20.066], [7.278, 10.303, 23.708], [4.473, 8.362, 19.438], [0.91, 5.173, 17.888], [9.029, 5.014, 21.748], [5.653, 8.196, 17.142], [2.029, 10.263, 21.751], [5.528, 5.014, 21.75], [5.528, 2.289, 21.945], [7.265, 0.903, 20.14], [5.528, 3.761, 23.332], [7.277, 6.425, 22.232], [2.065, 7.737, 17.823], [8.448, 0.671, 17.966], [0.416, 0.984, 17.042], [2.028, 2.289, 21.943], [5.843, 5.769, 17.858], [3.778, 2.613, 23.758], [3.777, 1.174, 22.234], [5.646, 4.821, 19.661], [7.278, 7.862, 23.76], [2.027, 5.014, 21.749], [2.028, 9.01, 23.333], [0.249, 6.153, 20.149], [5.68, 4.54, 14.727], [0.277, 6.424, 22.231], [5.529, 9.011, 23.334], [0.276, 1.174, 22.233], [2.027, 7.541, 21.941], [3.778, 10.304, 23.709], [3.124, 10.414, 17.6], [8.097, 8.45, 16.675], [2.344, 9.43, 16.148], [7.289, 6.132, 20.04], [7.277, 1.175, 22.234], [3.777, 6.425, 22.232], [5.488, 10.01, 19.7], [0.697, 5.255, 13.583], [7.272, 5.118, 12.496], [0.273, 2.142, 18.529], [8.98, 6.147, 14.725], [7.205, 10.123, 12.522], [7.32, 3.593, 19.67], [4.975, 3.305, 18.539], [2.714, 0.3, 14.743], [4.724, 5.489, 12.307], [3.664, 5.462, 16.453], [4.162, 2.333, 15.953], [5.146, 4.084, 16.259], [8.187, 6.7, 13.241], [2.788, 0.453, 9.174], [2.351, 9.753, 12.349], [9.63, 0.714, 12.947], [0.456, 8.855, 15.904], [7.196, 2.174, 18.327], [2.115, 2.82, 18.579], [9.189, 3.132, 18.157]]}, "structure_after_r2SCAN": {"cell_angstrom": [10.5, 10.5, 29.0], "elements": "O Si Si O O O Si O O O O Si O Si Si O Si Si O O O Si Si O O O O O O O O O Si O O O Si Si O O O Si O O O O Si O Si O Si O O O O Si O O Si Si O O Si Si O O Si O Si O O O Hf O O Hf O O Hf O O O Hf Hf Hf O O Hf O O Hf O O Hf O O O Hf O O O O O O Hf Hf O O O O O O O O O O O Hf Hf O O O O O O Hf Hf O O Hf O O Hf Hf Hf O O O O Hf O Hf Hf Hf Na O Nb O O O O O Na O O Nb Nb Na Na O O Nb O O", "tags": "11011110011110101111101110110111100101000000001100000110011111001001000012212211222112212211122211111112211121121222122111212212221122222111122111111111111111111111", "positions_angstrom": [[1.451, 2.444, 9.547], [1.727, 8.0, 9.438], [0.545, 3.571, 8.84], [0.519, 2.568, 12.07], [0.117, 4.62, 10.016], [8.338, 2.708, 11.829], [3.861, 0.839, 14.603], [4.433, 6.752, 5.253], [5.133, 9.379, 5.749], [9.023, 8.421, 13.2], [4.855, 5.496, 9.499], [10.046, 6.096, 10.521], [5.882, 9.394, 10.142], [8.955, 9.348, 6.889], [7.093, 8.883, 11.112], [5.259, 4.156, 5.309], [2.7, 6.078, 14.841], [8.394, 9.889, 13.343], [2.487, 9.056, 10.281], [4.306, 1.545, 13.242], [6.515, 7.294, 14.136], [8.358, 6.497, 8.143], [4.279, 2.087, 11.682], [5.632, 3.072, 11.856], [3.146, 3.363, 11.435], [4.256, 7.725, 7.69], [8.728, 6.401, 9.67], [9.737, 5.982, 12.086], [6.817, 6.023, 8.067], [4.946, -0.269, 15.006], [-0.177, 3.209, 19.815], [7.872, 10.06, 14.896], [5.875, 0.376, 9.474], [9.848, 2.943, 7.865], [9.446, 10.3, 8.103], [7.053, 7.39, 11.601], [4.066, 5.213, 5.687], [1.871, 2.382, 11.14], [5.896, 3.523, 7.719], [5.955, 1.586, 5.794], [10.474, 4.151, 5.576], [6.244, 3.152, 6.173], [1.408, 8.662, 7.926], [2.59, 8.597, 5.686], [10.284, 9.016, 5.964], [8.441, 7.936, 7.463], [7.074, 3.705, 11.56], [9.807, 0.994, 10.442], [6.064, 0.06, 6.407], [7.864, 3.404, 5.987], [1.165, 8.214, 6.393], [2.559, 4.74, 5.239], [1.379, 4.453, 7.742], [7.398, 0.953, 9.422], [2.69, 1.049, 11.422], [1.242, 4.994, 6.191], [0.971, 6.608, 6.222], [2.511, 6.573, 9.234], [9.604, 1.741, 11.869], [8.792, 0.118, 9.54], [8.471, 9.226, 10.282], [7.05, 4.131, 9.978], [9.262, 3.897, 6.651], [3.867, 6.323, 8.48], [4.845, 1.325, 10.265], [5.434, 0.229, 7.907], [4.122, 8.143, 6.092], [0.436, 7.397, 10.21], [6.134, 4.733, 8.78], [9.126, 5.378, 7.293], [7.634, 10.082, 6.25], [3.843, 5.244, 7.286], [3.364, 1.282, 17.995], [5.119, 7.131, 21.738], [5.118, 9.854, 21.544], [3.534, 6.846, 17.762], [8.618, 7.13, 21.736], [6.87, 4.644, 23.499], [9.184, 9.612, 16.484], [-0.401, 0.565, 19.763], [8.621, 9.854, 21.545], [-0.132, 2.204, 23.549], [8.618, 3.351, 23.126], [8.752, 4.498, 19.328], [6.122, 8.693, 15.361], [3.368, 4.645, 23.499], [8.617, 1.88, 21.736], [6.901, 6.917, 17.974], [3.368, 7.453, 23.551], [6.868, 2.203, 23.555], [8.465, 9.683, 19.504], [9.521, 8.642, 18.243], [5.397, 0.438, 17.866], [8.62, 8.6, 23.128], [-0.131, 7.452, 23.551], [-0.131, 9.895, 23.502], [3.116, 7.656, 15.184], [1.322, 4.48, 19.324], [3.307, 5.336, 19.367], [3.061, 5.587, 13.415], [8.564, 5.801, 17.734], [1.106, 5.841, 15.088], [6.473, 2.747, 16.615], [-0.132, 4.645, 23.499], [1.619, 3.35, 23.126], [-0.16, 6.409, 16.483], [6.833, 8.472, 19.302], [3.6, 0.586, 19.851], [6.868, 9.893, 23.502], [4.029, 7.993, 19.283], [0.549, 4.859, 17.594], [8.62, 4.604, 21.542], [5.231, 7.746, 16.931], [1.619, 9.853, 21.544], [5.119, 4.605, 21.543], [5.119, 1.88, 21.739], [6.841, 0.532, 19.948], [5.119, 3.351, 23.126], [6.868, 6.016, 22.026], [1.69, 7.379, 17.364], [8.155, 0.389, 17.81], [0.174, 0.555, 16.884], [1.619, 1.879, 21.737], [5.53, 5.305, 17.645], [3.369, 2.204, 23.552], [3.368, 0.764, 22.027], [5.258, 4.424, 19.456], [6.869, 7.452, 23.553], [1.618, 4.604, 21.543], [1.619, 8.6, 23.127], [-0.162, 5.746, 19.943], [5.426, 4.193, 14.57], [-0.132, 6.015, 22.025], [5.12, 8.601, 23.128], [-0.133, 0.764, 22.026], [1.618, 7.131, 21.735], [3.368, 9.894, 23.503], [2.895, 9.983, 17.382], [7.68, 8.191, 16.585], [1.961, 9.106, 15.934], [6.894, 5.761, 19.834], [6.868, 0.765, 22.028], [3.368, 6.016, 22.025], [5.059, 9.637, 19.483], [0.923, 4.775, 13.042], [7.277, 4.953, 12.568], [-0.157, 1.75, 18.34], [8.979, 6.15, 14.854], [7.099, 9.98, 12.366], [6.942, 3.216, 19.485], [4.599, 2.896, 18.382], [2.423, 0.051, 14.562], [4.737, 5.439, 12.067], [3.424, 5.26, 16.164], [3.808, 2.035, 15.836], [4.84, 3.806, 16.097], [8.139, 6.582, 13.235], [2.794, 0.352, 9.119], [2.022, 9.623, 12.297], [9.452, 0.608, 13.03], [0.067, 8.472, 15.653], [6.813, 1.802, 18.147], [1.704, 2.436, 18.364], [8.811, 2.805, 17.929]]}, "run_times": ["melt and quench of 2 cells with the learned potential PET-MAD, 64 runs (164 atoms): 2,143 to 8,063 s each on 4 vCPUs (AMD EPYC, Intel Xeon).", "r²SCAN relaxation, 127 runs (164 atoms): 98 to 1,112 s each on 16 vCPUs (AMD EPYC, Intel Xeon).", "HSE06 single point, 3 runs (164 atoms): 463 to 929 s each on 16 vCPUs (AMD EPYC, Intel Xeon)."]}